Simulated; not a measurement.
{"formula": "Zr5CuSn3", "space_group": "P6_3/mcm", "property": "phonon spectrum", "method": {"name": "harmonic phonons by finite displacements in r²SCAN", "program": "The DFT code for the forces and phonopy 4.13 for the interpolation, with our own scripts for the force constants and sums", "known_error": "In our tests on crystals that r²SCAN makes metals without moments, the entropy at 298 K was typically 2% from the measured one and at worst 13% too low (13 crystals), the highest optical frequency at Γ, without any longitudinal shift, typically 4% and at worst 14% (14), and the zone's boundary wasn't tested."}, "notes": ["The force constants are from frozen waves at 4 distinct wavevectors, on a superlattice that is at least 11 Å across.", "The electrons are smeared by 0.15 eV, which weakens any anomaly that comes from the Fermi surface.", "The sums over the modes are given whether or not the crystal survives to each temperature, and leave out anharmonicity, thermal expansion and the electrons' part.", "The k-points can move a metal's low modes far: in our tests a denser mesh raised one by half in one metal, and made a large imaginary one real in another.", "An instability that the Fermi surface causes between the calculated wavevectors could be missed, as could a weak one to a uniform strain.", "The Debye temperature is that of a Debye spectrum with the same mean frequency, and can lie far from the usual one, which rests on the sound waves.", "The dispersion's lines are in the reciprocal axes of the conventional cell, and run from Γ up to the wave that doubles the primitive cell. A point with * is interpolated, which is least sure for the lowest branches, and can make a real mode imaginary.", "The values leave out spin–orbit coupling."], "structure": {"cell": {"a": 8.651, "c": 5.869}, "sites": [["Zr", "4d", "1/3", "2/3", 0], ["Zr", "6g", 0.2616, 0, 0.25], ["Cu", "2b", 0, 0, 0], ["Sn", "6g", 0.6136, 0, 0.25]], "relaxed_in": "r²SCAN", "starting_structure": "a calculated one from the Materials Project"}, "values": {"has_imaginary_modes": false, "highest_frequency_cm-1": 248, "optical_frequencies_at_gamma_cm-1": [40, 68, 68, 74, 74, 83, 83, 88, 88, 106, 111, 115, 117, 119, 119, 122, 127, 127, 128, 128, 131, 135, 149, 149, 150, 162, 163, 163, 167, 170, 170, 171, 171, 180, 180, 182, 185, 185, 189, 189, 190, 190, 192, 195, 195, 197, 198, 199, 199, 240, 248], "frequencies_at_zone_boundary_cm-1": {"M": [38, 57, 57, 61, 62, 62, 74, 76, 80, 83, 83, 87, 88, 88, 112, 114, 120, 123, 126, 128, 133, 139, 140, 142, 143, 148, 149, 157, 157, 162, 162, 163, 168, 169, 169, 170, 170, 170, 178, 179, 181, 182, 185, 185, 190, 192, 193, 200, 200, 201, 202, 205, 245, 245], "L": [50, 50, 51, 51, 75, 75, 88, 88, 91, 91, 104, 104, 104, 104, 109, 109, 114, 114, 118, 118, 127, 127, 135, 135, 137, 137, 144, 144, 148, 148, 166, 166, 166, 166, 171, 171, 172, 172, 173, 173, 175, 175, 187, 187, 190, 190, 193, 193, 200, 200, 205, 205, 206, 206], "A": [59, 59, 70, 70, 70, 70, 85, 85, 85, 85, 101, 101, 101, 101, 105, 105, 109, 109, 121, 121, 131, 131, 131, 131, 139, 139, 143, 143, 143, 143, 162, 162, 162, 162, 168, 168, 174, 174, 181, 181, 181, 181, 191, 191, 194, 194, 194, 194, 198, 198, 198, 198, 210, 210]}, "dispersion_cm-1": {"(ζ, 0, 0)": {"ζ = 0": [0, 0, 0, 40, 68, 68, 75, 75, 83, 83, 88, 88, 106, 111, 115, 117, 119, 119, 122, 127, 127, 128, 128, 131, 135, 149, 149, 150, 162, 163, 163, 167, 170, 170, 171, 171, 180, 180, 182, 185, 185, 189, 189, 190, 190, 192, 195, 195, 197, 198, 199, 199, 240, 248], "ζ = 1/4*": [29, 32, 38, 58, 62, 69, 70, 73, 77, 82, 90, 97, 98, 98, 98, 117, 121, 122, 125, 127, 128, 133, 137, 138, 147, 148, 150, 153, 157, 160, 165, 167, 167, 169, 170, 171, 172, 174, 176, 183, 184, 186, 188, 189, 190, 192, 195, 196, 198, 200, 201, 203, 242, 247], "ζ = 1/2": [38, 57, 57, 61, 62, 62, 74, 76, 80, 83, 83, 87, 88, 88, 112, 114, 120, 123, 126, 128, 133, 139, 140, 142, 143, 148, 149, 157, 157, 162, 162, 163, 168, 169, 169, 170, 170, 170, 178, 179, 181, 182, 185, 185, 190, 192, 193, 200, 200, 201, 202, 205, 245, 245]}, "(ζ, ζ, 0)": {"ζ = 0": [0, 0, 0, 40, 68, 68, 75, 75, 83, 83, 88, 88, 106, 111, 115, 117, 119, 119, 122, 127, 127, 128, 128, 131, 135, 149, 149, 150, 162, 163, 163, 167, 170, 170, 171, 171, 180, 180, 182, 185, 185, 189, 189, 190, 190, 192, 195, 195, 197, 198, 199, 199, 240, 248], "ζ = 1/3*": [52, 56, 60, 60, 62, 62, 63, 76, 76, 80, 81, 81, 98, 98, 114, 122, 122, 124, 124, 125, 125, 131, 141, 141, 147, 147, 154, 154, 154, 162, 163, 166, 167, 167, 168, 168, 169, 176, 176, 178, 185, 185, 188, 189, 189, 189, 192, 193, 193, 205, 205, 205, 245, 245], "ζ = 1/2": [38, 57, 57, 61, 62, 62, 74, 76, 80, 83, 83, 87, 88, 88, 112, 114, 120, 123, 126, 128, 133, 139, 140, 142, 143, 148, 149, 157, 157, 162, 162, 163, 168, 169, 169, 170, 170, 170, 178, 179, 181, 182, 185, 185, 190, 192, 193, 200, 200, 201, 202, 205, 245, 245]}, "(0, 0, ζ)": {"ζ = 0": [0, 0, 0, 40, 68, 68, 75, 75, 83, 83, 88, 88, 106, 111, 115, 117, 119, 119, 122, 127, 127, 128, 128, 131, 135, 149, 149, 150, 162, 163, 163, 167, 170, 170, 171, 171, 180, 180, 182, 185, 185, 189, 189, 190, 190, 192, 195, 195, 197, 198, 199, 199, 240, 248], "ζ = 1/4*": [39, 41, 41, 67, 69, 69, 73, 73, 90, 90, 95, 101, 101, 103, 109, 111, 115, 115, 119, 119, 119, 129, 129, 131, 144, 145, 145, 151, 153, 155, 158, 158, 164, 164, 172, 172, 174, 174, 185, 187, 187, 187, 187, 189, 194, 194, 196, 196, 196, 199, 199, 201, 219, 232], "ζ = 1/2": [59, 59, 70, 70, 70, 70, 85, 85, 85, 85, 101, 101, 101, 101, 105, 105, 109, 109, 121, 121, 131, 131, 131, 131, 139, 139, 143, 143, 143, 143, 162, 162, 162, 162, 168, 168, 174, 174, 181, 181, 181, 181, 191, 191, 194, 194, 194, 194, 198, 198, 198, 198, 210, 210]}}, "density_of_states": {"bin_width_cm-1": 20, "percent_of_modes": [0, 2, 4, 8, 10, 10, 11, 12, 18, 16, 7, 1, 1]}, "mean_frequency_cm-1": 141, "mean_frequency_by_element_cm-1": {"Zr": 150, "Cu": 122, "Sn": 133}, "debye_temperature_of_the_mean_frequency_K": 271, "widest_gap_cm-1": 0, "zero_point_energy_meV_per_atom": 26.3, "vibrational_free_energy_meV_per_atom": {"50 K": 26, "100 K": 21, "200 K": -1, "298 K": -34, "600 K": -179, "1000 K": -431}, "vibrational_entropy_J_per_K_mol_atoms": {"50 K": 4.1, "100 K": 13.3, "200 K": 27.6, "298 K": 36.9, "600 K": 53.9, "1000 K": 66.6}, "isochoric_heat_capacity_J_per_K_mol_atoms": {"50 K": 8.5, "100 K": 17.7, "200 K": 22.7, "298 K": 23.9, "600 K": 24.7, "1000 K": 24.8}, "isochoric_specific_heat_at_298_K_J_per_g_K": 0.246, "mean_on_site_force_constant_N_per_m": {"Zr": 134, "Cu": 64, "Sn": 139}, "rms_displacement_along_one_axis_at_298_K_Å": {"Zr": 0.08, "Cu": 0.126, "Sn": 0.078}, "rms_displacement_along_one_axis_at_0_K_Å": {"Zr": 0.038, "Cu": 0.052, "Sn": 0.036}, "rms_displacement_by_axis_at_298_K_Å": {"Zr": {"c": 0.08, "perpendicular to c": 0.08}, "Cu": {"c": 0.161, "perpendicular to c": 0.105}, "Sn": {"c": 0.083, "perpendicular to c": 0.075}}}, "ground_state": {"method": "r²SCAN", "program": "dft", "energy_above_hull_meV_per_atom": 0, "magnetic_order": "none"}, "notes_on_the_results": {"notes": ["The zone's boundary is listed only where a wave doubles the cell. The softest mode there has 41% of its kinetic energy on Cu, 40% on Zr and 20% on Sn. Cu moves furthest.", "The spectrum has no gap wider than 6 cm⁻¹."]}, "run_times": {"this_property": ["r²SCAN single point, 30 runs: from 18 s (18 atoms, 360 k-points) to 3.8 min (36 atoms, 180 k-points) on 16 vCPUs (AMD EPYC), summing to 79 min.", "phonopy, phonon spectrum and thermal properties from given force constants (18 atoms): 2 s on 4 vCPUs (AMD EPYC).", "phonopy, phonon density of states from given force constants (18 atoms): 2 s on 4 vCPUs (AMD EPYC).", "phonopy, phonon dispersion from given force constants (18 atoms): 2 s on 4 vCPUs (AMD EPYC).", "Together these used 21 vCPU-hours."]}}